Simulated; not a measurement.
{"formula": "Rb2PbPuSe4", "space_group": "P2/m", "property": "magnetic ground state among collinear orders", "method": {"name": "r²SCAN+rVV10", "program": "dft", "known_error": "On compounds of Ce, Yb and the actinides in our tests, it told rightly whether a magnet has a net moment or is an antiferromagnet in 29 of 41, and gave moments to 30 of 43 that have no magnetic order."}, "notes": ["The moments are spins alone, and a site's is that within a sphere whose radius is about 0.4 of its atom's shortest bond.", "A label such as Se1 counts that element's sites, in the structure's order.", "The values with spin–orbit coupling rest on a further run, with no atom moved and the spins started along c. All the others leave it out. A small change in an actinide's spin doesn't show that the coupling matters little.", "A partly filled 5f shell has several states in r²SCAN, and a calculation can end in one that is up to 0.1 eV per atom above the lowest, with another gap and another ranking of the magnetic orders.", "The moments on plutonium are the spins alone, without the orbital moment, which opposes the spin and is usually as large or larger. The real moments on plutonium, and their order, may be quite different, or they may vanish. With five 5f electrons plutonium's real moment is about 1 μB at most, and with six it is zero, so a larger spin here doesn't mean a larger real moment.", "r²SCAN puts the filled 5f levels of plutonium too high and the empty ones too low, so the real gap may be much wider than r²SCAN's."], "caution": "Some of these results are doubtful; see the notes after them.", "values": {"magnetic_order": "antiferromagnetic", "kind_of_order_is_decided_in_this_method": true, "net_moment_μB_per_formula_unit": 0.0, "site_moments_μB": {"Pu": [4.29, -4.29], "Se1": [0.09, -0.09], "Se2": [0.09, -0.09]}, "with_spin_orbit": {"sizes_of_spin_moments_μB": {"Pu": 4.07}}, "without_it_on_the_same_k_points": {"sizes_of_spin_moments_μB": {"Pu": 4.29}}, "list_of_orders": [{"order": "the ground state's order (spins opposed in none of the Pu–Pu pairs at 4.34 Å, all at 7.56 Å and none at 8.19 Å)", "energy_meV_per_magnetic_atom": -2.7}, {"order": "spins opposed in none of the Pu–Pu pairs at 4.34 Å, all at 7.56 Å and all at 8.19 Å", "energy_meV_per_magnetic_atom": -2.4}, {"order": "parallel spins", "energy_meV_per_magnetic_atom": 0}, {"order": "spins opposed in none of the Pu–Pu pairs at 4.34 Å, none at 7.56 Å and all at 8.19 Å", "energy_meV_per_magnetic_atom": 0.0}, {"order": "spins opposed in all of the Pu–Pu pairs at 4.34 Å, all at 7.56 Å and half at 8.19 Å", "energy_meV_per_magnetic_atom": 3.6}]}, "structure": {"cell": {"a": 7.56, "b": 4.338, "c": 8.186, "beta": 107.46}, "sites": [["Rb", "1a", 0, 0, 0], ["Rb", "1e", 0.5, 0.5, 0], ["Pb", "1f", 0, 0.5, 0.5], ["Pu", "1g", 0.5, 0, 0.5], ["Se", "2m", 0.2585, 0, 0.702], ["Se", "2n", 0.2853, 0.5, 0.3036]], "relaxed_in": "r²SCAN+rVV10", "starting_structure": "a calculated one from the Alexandria database"}, "ground_state": {"method": "r²SCAN+rVV10", "program": "dft", "energy_above_hull_meV_per_atom": 0}, "notes_on_the_results": {"notes": ["A run with spin–orbit coupling can settle in several states, so it was started both afresh and from the saved density of a run without the coupling. The start from the density gives the values with the coupling, since it ended 20 meV per Pu atom below the fresh start, which had a gap of 0.39 eV. These starts can't rule out a still lower state. Each run that read the density was on the DFT code, and its time includes a repeat of the run that saved it.", "By their coarse meshes of k-points, the list's energies can be several meV off.", "Spins are parallel out to 4.34 Å, and opposed in all of the Pu–Pu pairs at 7.56 Å and in none at 8.19 Å. The spins form alternating (100) layers, 7.2 Å apart.", "This is the lowest state found from nine collinear starts. The list's distances and energies, per Pu, are from rougher runs with fewer k-points, on the structure relaxed from parallel spins. With the full k-points, and relaxed only where that promised a gain, this state lies 2.6 meV per Pu below parallel spins. Relaxing this order promised next to no gain, so its structure is the one to which the parallel start relaxed. The list leaves out further states, from +3.7 up."]}}